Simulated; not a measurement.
{"formula": "HfTaN3", "space_group": "Pnma", "property": "spin–orbit splittings at the band edges", "method": {"name": "r²SCAN with spin–orbit coupling", "program": "dft", "known_error": "In our tests on 11 semiconductors with no atom heavier than tellurium, r²SCAN's split-off energies were typically 5% under the measured ones (in Carrier and Wei, arXiv:cond-mat/0403409), while its gaps are usually too narrow, and its spin splittings have had only one test against measurement (Sakano et al., arXiv:1205.3005)."}, "notes": ["The bands, and so the gap, were made self-consistent with spin–orbit coupling, with no atom moved.", "The crystal has an inversion, which with time reversal keeps every level twofold, so no band's spins are split.", "Coordinates of k are in the reciprocal axes of the conventional cell."], "caution": "The crystal's structure or ground state is in some doubt; see the notes after the results.", "values": {"r²SCAN_gap_without_the_coupling_eV": 0.2, "r²SCAN_gap_with_the_coupling_eV": 0.23, "valence_top_at": "Γ", "conduction_bottom_at": "near k = (0.12, 0, 0)", "valence_spin_splitting_meV": 0, "valence_spin_splitting_coefficient_α_eV_Å": 0, "conduction_spin_splitting_meV": 0, "conduction_spin_splitting_coefficient_α_eV_Å": 0}, "structure": {"cell": {"a": 5.712, "b": 3.074, "c": 12.029}, "sites": [["Hf", "4c", 0.1575, 0.25, 0.2033], ["Ta", "4c", 0.2548, 0.25, 0.9507], ["N", "4c", 0.0304, 0.25, 0.3986], ["N", "4c", 0.1432, 0.25, 0.7844], ["N", "4c", 0.3713, 0.25, 0.5629]], "relaxed_in": "r²SCAN", "starting_structure": "a calculated one from the Alexandria database"}, "ground_state": {"method": "r²SCAN", "program": "dft", "energy_above_hull_meV_per_atom": 68, "magnetic_order": "none"}, "notes_on_the_results": {"notes": ["Without the coupling, neither edge is a threefold level that lies clear of the other bands, so no split-off energy is given.", "The remaining notes are on the crystal's structure and ground state.", "In r²SCAN, a gap as narrow as this crystal's is often half the real one, or less."]}, "run_times": {"this_property": ["r²SCAN+SOC single point with band energies (20 atoms, 80 k-points, with a search for the band edges over many further k-points): 22 s on 16 vCPUs (AMD EPYC)."]}}